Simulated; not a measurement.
{"formula": "Cs2Ba3(P2O7)2", "space_group": "P2_12_12_1", "property": "relaxed structure and ground state", "method": {"name": "r²SCAN+D4", "program": "dft", "in_general": "The crystal is relaxed with density functional theory in a plane-wave PAW code, using r²SCAN+D4, with spin. That is r²SCAN, a meta-GGA functional, with the D4 correction for dispersion forces. DFT starts from a learned potential's guess (PET-MAD or PET-OMat) where that lies near the starting structure, and from the starting structure too where the guess goes far. A few collinear magnetic orders are tried wherever a moment survives, and the relaxation keeps the starting symmetry unless such an order lowers it. All this is at 0 K, for perfectly ordered crystals, without zero-point energy, spin–orbit coupling or a Hubbard U. D4 adds an attraction between pairs of atoms, whose strength goes by their elements, their numbers of neighbours and their estimated charges, and a term for triples. For many elements the pairs' strength can change abruptly with the number of neighbours, which put steps of up to 40 meV per atom in the energies of their measured crystals as we scaled the cells. Such steps turned up with Be, Na, Mg, K, Ca, Cr, Mn, Fe, Co, Ni, Rb, Sr, Tc, Ru, Pd, In, Sn, Cs, Ba, Eu, Re, Os, Tl and Pb, though seldom with some of them. Smaller ones, of up to about 7 meV per atom, also turned up with some of the other elements, most often Mo and W."}, "notes": ["The dispersion term of r²SCAN+D4 can change abruptly with an atom's number of neighbours. As we scaled measured crystals' cells, this put steps of up to 5 meV per atom in the energies of some with Cs, and of up to 10 meV per atom in the energies of some with Ba. We didn't check this crystal or its elements' references for such a step. One could make its cell and energy wrong."], "values": {"volume_Å3_per_atom": 17.54, "density_g_per_cm3": 4.22, "formation_energy_eV_per_atom": -2.876, "band_gap_eV": 5.6, "least_direct_gap_eV": 5.6, "magnetic_order": "none"}, "structure": {"cell": {"a": 8.995, "b": 9.573, "c": 18.737}, "sites": [["Cs", "4a", 0.0823, 0.1934, 0.1274], ["Cs", "4a", 0.2294, 0.6657, 0.8289], ["Ba", "4a", 0.0632, 0.0296, 0.5087], ["Ba", "4a", 0.0843, 0.1439, 0.8855], ["Ba", "4a", 0.25, 0.666, 0.1634], ["P", "4a", 0.0214, 0.8734, 0.011], ["P", "4a", 0.1053, 0.9559, 0.7136], ["P", "4a", 0.1193, 0.956, 0.2951], ["P", "4a", 0.2143, 0.5917, 0.4932], ["O", "4a", 0.0052, 0.482, 0.7259], ["O", "4a", 0.0289, 0.3095, 0.5593], ["O", "4a", 0.0362, 0.4873, 0.2309], ["O", "4a", 0.0471, 0.7635, 0.0679], ["O", "4a", 0.0892, 0.8133, 0.68], ["O", "4a", 0.1137, 0.0743, 0.6596], ["O", "4a", 0.1149, 0.7178, 0.5041], ["O", "4a", 0.1164, 0.4657, 0.4578], ["O", "4a", 0.1457, 0.995, 0.3731], ["O", "4a", 0.147, 0.9781, 0.0024], ["O", "4a", 0.1675, 0.3886, 0.9361], ["O", "4a", 0.1768, 0.8087, 0.2809], ["O", "4a", 0.2207, 0.4641, 0.0624], ["O", "4a", 0.2292, 0.059, 0.2501]], "relaxed_in": "r²SCAN+D4", "starting_structure": "a measured one from the Crystallography Open Database", "before_relaxation": {"space_group": "P2_12_12_1", "cell": {"a": 9.017, "b": 9.606, "c": 18.689}, "sites": [["Cs", "4a", 0.0827, 0.1917, 0.1283], ["Cs", "4a", 0.2325, 0.6683, 0.8304], ["Ba", "4a", 0.0671, 0.0263, 0.5092], ["Ba", "4a", 0.0837, 0.147, 0.8845], ["Ba", "4a", 0.2485, 0.6662, 0.163], ["P", "4a", 0.0193, 0.8733, 0.0101], ["P", "4a", 0.1033, 0.9589, 0.7141], ["P", "4a", 0.1192, 0.9559, 0.2944], ["P", "4a", 0.2122, 0.5924, 0.4945], ["O", "4a", 0.0076, 0.4829, 0.7265], ["O", "4a", 0.0327, 0.3072, 0.5587], ["O", "4a", 0.0329, 0.4915, 0.2318], ["O", "4a", 0.0467, 0.7639, 0.0676], ["O", "4a", 0.0872, 0.817, 0.68], ["O", "4a", 0.1141, 0.0754, 0.6603], ["O", "4a", 0.1149, 0.7193, 0.5041], ["O", "4a", 0.1158, 0.4661, 0.4591], ["O", "4a", 0.1437, 0.9924, 0.3729], ["O", "4a", 0.1456, 0.9754, 0.0007], ["O", "4a", 0.1679, 0.3882, 0.9384], ["O", "4a", 0.1747, 0.8087, 0.2803], ["O", "4a", 0.225, 0.4612, 0.0643], ["O", "4a", 0.2344, 0.0559, 0.2519]]}}, "measured": ["The calculation began from the structure of COD 7037898 (Li et al., Dalton Transactions, 2016, doi:10.1039/c5dt05026j)."], "notes_on_the_results": {"notes": ["Relaxed Cs₂Ba₃(P₂O₇)₂: space group P2_12_12_1, 92 atoms in the primitive cell, 17.54 Å³ per atom, 4.22 g/cm³", "Neighbours: Cs1 has 11 O at 2.95 to 3.67 Å and 6 P at 3.42 to 3.89 Å [2 more O at 3.80 to 3.99 Å]. Cs2 has 10 O at 3.04 to 3.54 Å [1 more O at 3.83 Å]. Ba1 has 8 O at 2.61 to 3.02 Å. Ba2 has 7 O at 2.56 to 2.94 Å [3 more O at 3.52 to 3.61 Å]. Ba3 has 7 O at 2.67 to 2.87 Å [distorted BaO₇ pentagonal bipyramid]. P1, P2 and P4 have 4 O at 1.51 to 1.64 Å. P3 has 4 O (1 at 1.51, 2 at 1.53 and 1 at 1.63 Å) and 1 Cs at 3.42 Å. O1, O2, O4, O6, O10 and O11 have 1 P at 1.52 to 1.53 Å, 2 Ba at 2.61 to 2.90 Å and 1 Cs at 3.17 to 3.52 Å. O3 has 1 P at 1.51 Å, 1 Ba at 2.87 Å and 3 Cs (1 at 3.16, 1 at 3.44 and 1 at 3.48 Å). O5 has 1 P at 1.51 Å, 1 Ba at 2.56 Å and 2 Cs at 3.12 and 3.37 Å. O7 has 1 P at 1.52 Å, 2 Ba at 2.83 and 3.02 Å and 2 Cs at 3.05 and 3.67 Å. O8 and O14 have 2 P at 1.63 to 1.64 Å (132 to 135° apart) and 2 Cs at 2.95 to 3.24 Å. O9 has 1 P at 1.53 Å, 2 Ba at 2.67 and 2.78 Å and 2 Cs at 3.54 Å. O12 and O13 have 1 P at 1.52 to 1.53 Å, 2 Ba at 2.67 to 2.95 Å and 1 Cs at 3.10 to 3.12 Å. The shortest Ba–P distance is 3.30 Å.", "Formation energy: −2.876 eV per atom, from bcc Cs (space group Im-3m), bcc Ba (space group Im-3m), black P (space group Cmce; measured enthalpies usually start from red P or else from white P, which lies higher) and O₂ molecules.", "Magnetism: no moments survive from a start with parallel spins.", "Band gap (r²SCAN+D4): 5.60 eV, direct, at Γ."]}, "run_times": {"this_calculation": ["The learned potential PET-MAD, first guess at the structure, which DFT may not use (92 atoms): 31 s on 4 vCPUs (AMD EPYC).", "r²SCAN+D4 single point, 2 runs (92 atoms): 2.8 min (8 k-points, spin-polarised) and 4.6 min (24 k-points) on 16 vCPUs (Intel Xeon).", "r²SCAN+D4 relaxation (92 atoms, 8 k-points, 7 steps): 4.2 min on 16 vCPUs (Intel Xeon).", "r²SCAN+D4 single point with band energies, 2 runs (92 atoms, 8 k-points): 41 s (bands at 4 k-points) and 5.5 min (bands at 28 k-points) on 16 vCPUs.", "Together these used 4.8 vCPU-hours."]}}